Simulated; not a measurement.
{"formula": "Rb2MgZnF6", "space_group": "Fm-3m", "property": "effective masses", "method": {"name": "r²SCAN without spin–orbit coupling or phonons, as the bare bands' conductivity masses, averaged over each edge's carriers at 300 K", "program": "The DFT code and BoltzTraP2 26.3.1", "known_error": "We have no test on bands as narrow as its holes', whose masses depend strongly on the functional, and whose real carriers often hop as small polarons, while in our tests the electrons' masses of 12 semiconductors were 8% off HSE06's."}, "notes": ["The distance to the next band is the least at one k-point, among the states within 0.1 eV of the edge.", "The remaining notes are on the crystal's structure and ground state.", "The gap of a halide in r²SCAN is typically 25 to 35% too narrow, by our tests."], "values": {"electron_mass_mₑ": 0.52, "electron_density_of_states_mass_mₑ": 0.52, "effective_density_of_conduction_states_at_300_K_per_cm3": 9.3e+18, "conduction_bottom_at": "Γ", "distance_to_the_next_conduction_band_eV": 3.5, "hole_mass_mₑ": 11, "hole_density_of_states_mass_mₑ": 28, "effective_density_of_valence_states_at_300_K_per_cm3": 3.7e+21, "valence_top_at": "Γ", "distance_to_the_next_valence_band_eV": 0.0}, "structure": {"cell": {"a": 8.166}, "sites": [["Rb", "8c", 0.25, 0.25, 0.25], ["Mg", "4a", 0, 0, 0], ["Zn", "4b", 0.5, 0.5, 0.5], ["F", "24e", 0.2475, 0, 0]], "relaxed_in": "r²SCAN", "starting_structure": "a calculated one from the Alexandria database"}, "ground_state": {"method": "r²SCAN", "program": "dft", "energy_above_hull_meV_per_atom": 1, "magnetic_order": "none"}, "notes_on_the_results": {"notes": ["Two bands meet at the valence top, to within 5 meV."]}, "run_times": {"this_property": ["r²SCAN single point with band energies, 5 runs (10 atoms, 4×4×4 k-mesh): from 5 s (bands at 2 k-points) to 13 s (bands at 114 k-points) on 4 vCPUs (Intel Xeon), summing to 42 s.", "r²SCAN single point with band energies, 2 runs (10 atoms, 4×4×4 k-mesh, bands at 320 k-points): 9 to 12 s each on 16 vCPUs (Intel Xeon).", "BoltzTraP2, band interpolation and Boltzmann transport (10 atoms, 6 bands, 217 irreducible k-points): 16 s on 4 vCPUs (Intel Xeon).", "Together these used 9.5 vCPU-minutes."]}}